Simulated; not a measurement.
{"formula": "C23H45N3O3", "space_group": "P1", "property": "electric field gradients and quadrupole couplings", "method": {"name": "r²SCAN+rVV10", "program": "dft", "known_error": "In our tests on 74 crystals, 83 quadrupole couplings of various elements lay typically 10% from the measured ones, and within 25% four times in five, though small ones can be far off."}, "notes": ["The gradients are for atoms at rest. Vzz is the tensor's principal value of largest size. A coupling is the size of eQVzz/h, for the isotope's tabulated quadrupole moment Q (Stone, IAEA, INDC(NDS)-0833, 2021). A site's number counts its element's sites in the structure's order.", "Our tests had no ²H, and no ¹⁴N in a molecule. Where water or a CH₃, NH₃ or NH₄ group turns, a measured coupling is an average, and can be far smaller.", "The remaining notes are on the crystal's structure and ground state.", "In a crystal of molecules, the gap in r²SCAN+rVV10 was typically 35 to 45% narrower than by G₀W₀ in our tests."], "caution": "Some of these results are doubtful; see the notes after them.", "structure": {"cell": {"a": 4.975, "b": 5.004, "c": 25.512, "alpha": 83.82, "beta": 87.49, "gamma": 63.48}, "sites": [["C", "1a", 0, 0, 0], ["C", "1a", 0.0263, -0.0543, 0.2653], ["C", "1a", 0.0736, -0.1006, 0.6262], ["C", "1a", 0.0999, 0.5202, 0.4989], ["C", "1a", 0.094, 0.0332, 0.0542], ["C", "1a", 0.1328, 0.6828, 0.9229], ["C", "1a", 0.107, 0.7803, 0.0939], ["C", "1a", 0.2044, 0.5796, 0.5497], ["C", "1a", 0.2267, 0.7171, 0.9768], ["C", "1a", 0.2607, 0.3679, 0.8454], ["C", "1a", 0.3582, 0.4026, 0.899], ["C", "1a", 0.4102, 0.5858, 0.3275], ["C", "1a", 0.4613, 0.298, 0.361], ["C", "1a", 0.4211, 0.3601, 0.1572], ["C", "1a", 0.485, 0.0851, 0.822], ["C", "1a", 0.724, 0.197, 0.3987], ["C", "1a", 0.6968, 0.2833, 0.1902], ["C", "1a", 0.7271, 0.5018, 0.7263], ["C", "1a", 0.7622, -0.0747, 0.4357], ["C", "1a", 0.7774, 0.0007, 0.2275], ["C", "1a", 0.8478, 0.1786, 0.6503], ["C", "1a", 0.9502, 0.218, 0.7031], ["C", "1a", 0.9701, 0.8542, 0.574], ["H", "1a", 0.0407, 0.3665, 0.8494], ["H", "1a", 0.1224, 0.7009, 0.6542], ["H", "1a", 0.0969, 0.882, 0.8959], ["H", "1a", 0.1169, 0.5036, 0.2803], ["H", "1a", 0.1691, 0.2211, 0.698], ["H", "1a", 0.198, 0.8324, 0.4488], ["H", "1a", 0.2693, 0.3114, 0.4849], ["H", "1a", 0.2655, 0.3797, 0.5779], ["H", "1a", 0.2879, -0.088, 0.6203], ["H", "1a", 0.2262, 0.5663, 0.8182], ["H", "1a", 0.2578, 0.3331, 0.3834], ["H", "1a", 0.2244, 0.4091, 0.1823], ["H", "1a", 0.2581, 0.5196, 1.004], ["H", "1a", 0.3122, 0.0379, 0.0521], ["H", "1a", 0.4102, 0.6062, 0.542], ["H", "1a", 0.3513, 0.7685, 0.3523], ["H", "1a", 0.3955, 0.2032, 0.9261], ["H", "1a", 0.4114, 0.0644, 0.7836], ["H", "1a", 0.4471, 0.7189, 0.974], ["H", "1a", 0.5006, 0.1215, 0.3357], ["H", "1a", 0.4527, 0.1693, 0.1359], ["H", "1a", 0.5172, 0.8841, 0.848], ["H", "1a", 0.5088, 0.5006, 0.7327], ["H", "1a", 0.5418, 0.6705, 0.1112], ["H", "1a", 0.5772, 0.4066, 0.8953], ["H", "1a", 0.6174, 0.5581, 0.3067], ["H", "1a", 0.5802, 0.019, 0.2508], ["H", "1a", 0.6314, 0.1697, 0.6554], ["H", "1a", 0.7047, 0.0845, 0.8169], ["H", "1a", 0.6896, 0.3778, 0.4231], ["H", "1a", 0.6553, 0.4711, 0.2128], ["H", "1a", 0.6907, 0.7016, 0.6997], ["H", "1a", 0.7602, 0.8329, 0.5799], ["H", "1a", 0.8036, 0.3777, 0.6227], ["H", "1a", 0.8043, 0.5263, 0.7641], ["H", "1a", 0.7812, 0.9968, 0.0035], ["H", "1a", 0.8416, 0.8058, 0.2053], ["H", "1a", 0.8932, 0.4963, 0.5055], ["H", "1a", 0.9321, 0.1503, 0.377], ["H", "1a", 0.8864, 0.2566, 0.1643], ["H", "1a", 0.9155, 0.0544, 0.5462], ["H", "1a", 0.9137, 0.6789, 0.9263], ["H", "1a", 0.9886, 0.0208, 0.7309], ["H", "1a", 0.9312, 0.2452, 0.0682], ["H", "1a", 0.9683, 0.1981, 0.9732], ["O", "1a", 0.0921, 0.1482, 0.2744], ["O", "1a", 0.5516, 0.8591, 0.4457], ["O", "1a", 0.8883, 0.7244, 0.1011], ["N", "1a", 0.1684, 0.668, 0.2897], ["N", "1a", 0.3668, 0.6205, 0.1199], ["N", "1a", 1.034, 0.7664, 0.4579]], "relaxed_in": "r²SCAN+rVV10", "starting_structure": "a measured one from the Crystallography Open Database"}, "values": {"sites": {"C1": {"Vzz_1e21_V_per_m2": 0.61, "asymmetry": 0.94}, "C2": {"Vzz_1e21_V_per_m2": 3.69, "asymmetry": 0.44}, "C3": {"Vzz_1e21_V_per_m2": -0.28, "asymmetry": 0.16}, "C4": {"Vzz_1e21_V_per_m2": 3.0, "asymmetry": 0.3}, "C5": {"Vzz_1e21_V_per_m2": 0.68, "asymmetry": 0.96}, "C6": {"Vzz_1e21_V_per_m2": -0.27, "asymmetry": 0.13}, "C7": {"Vzz_1e21_V_per_m2": 3.67, "asymmetry": 0.45}, "C8": {"Vzz_1e21_V_per_m2": -0.4, "asymmetry": 0.79}, "C9": {"Vzz_1e21_V_per_m2": -0.31, "asymmetry": 0.15}, "C10": {"Vzz_1e21_V_per_m2": -0.32, "asymmetry": 0.53}, "C11": {"Vzz_1e21_V_per_m2": -0.25, "asymmetry": 0.27}, "C12": {"Vzz_1e21_V_per_m2": 2.99, "asymmetry": 0.2}, "C13": {"Vzz_1e21_V_per_m2": -0.72, "asymmetry": 0.8}, "C14": {"Vzz_1e21_V_per_m2": 2.97, "asymmetry": 0.2}, "C15": {"Vzz_1e21_V_per_m2": 0.39, "asymmetry": 0.18}, "C16": {"Vzz_1e21_V_per_m2": 0.73, "asymmetry": 0.64}, "C17": {"Vzz_1e21_V_per_m2": -0.69, "asymmetry": 0.76}, "C18": {"Vzz_1e21_V_per_m2": 0.4, "asymmetry": 0.2}, "C19": {"Vzz_1e21_V_per_m2": 3.74, "asymmetry": 0.44}, "C20": {"Vzz_1e21_V_per_m2": 0.77, "asymmetry": 0.67}, "C21": {"Vzz_1e21_V_per_m2": -0.24, "asymmetry": 0.33}, "C22": {"Vzz_1e21_V_per_m2": -0.32, "asymmetry": 0.48}, "C23": {"Vzz_1e21_V_per_m2": -0.38, "asymmetry": 0.12}, "H1": {"Vzz_1e21_V_per_m2": 2.72, "asymmetry": 0.02, "isotope": "2H", "quadrupole_coupling_size_MHz": 0.188, "highest_NQR_line_MHz": 0.142}, "H2": {"Vzz_1e21_V_per_m2": 2.72, "asymmetry": 0.02, "isotope": "2H", "quadrupole_coupling_size_MHz": 0.188, "highest_NQR_line_MHz": 0.142}, "H3": {"Vzz_1e21_V_per_m2": 2.72, "asymmetry": 0.02, "isotope": "2H", "quadrupole_coupling_size_MHz": 0.188, "highest_NQR_line_MHz": 0.142}, "H4": {"Vzz_1e21_V_per_m2": 3.15, "asymmetry": 0.2, "isotope": "2H", "quadrupole_coupling_size_MHz": 0.218, "highest_NQR_line_MHz": 0.174}, "H5": {"Vzz_1e21_V_per_m2": 2.73, "asymmetry": 0.02, "isotope": "2H", "quadrupole_coupling_size_MHz": 0.188, "highest_NQR_line_MHz": 0.142}, "H6": {"Vzz_1e21_V_per_m2": 3.11, "asymmetry": 0.19, "isotope": "2H", "quadrupole_coupling_size_MHz": 0.215, "highest_NQR_line_MHz": 0.171}, "H7": {"Vzz_1e21_V_per_m2": 2.63, "asymmetry": 0.06, "isotope": "2H", "quadrupole_coupling_size_MHz": 0.182, "highest_NQR_line_MHz": 0.139}, "H8": {"Vzz_1e21_V_per_m2": 2.74, "asymmetry": 0.03, "isotope": "2H", "quadrupole_coupling_size_MHz": 0.189, "highest_NQR_line_MHz": 0.143}, "H9": {"Vzz_1e21_V_per_m2": 2.72, "asymmetry": 0.02, "isotope": "2H", "quadrupole_coupling_size_MHz": 0.188, "highest_NQR_line_MHz": 0.142}, "H10": {"Vzz_1e21_V_per_m2": 2.72, "asymmetry": 0.02, "isotope": "2H", "quadrupole_coupling_size_MHz": 0.188, "highest_NQR_line_MHz": 0.142}, "H11": {"Vzz_1e21_V_per_m2": 2.76, "asymmetry": 0.02, "isotope": "2H", "quadrupole_coupling_size_MHz": 0.19, "highest_NQR_line_MHz": 0.144}, "H12": {"Vzz_1e21_V_per_m2": 2.71, "asymmetry": 0.05, "isotope": "2H", "quadrupole_coupling_size_MHz": 0.188, "highest_NQR_line_MHz": 0.143}, "H13": {"Vzz_1e21_V_per_m2": 2.7, "asymmetry": 0.03, "isotope": "2H", "quadrupole_coupling_size_MHz": 0.187, "highest_NQR_line_MHz": 0.142}, "H14": {"Vzz_1e21_V_per_m2": 2.68, "asymmetry": 0.04, "isotope": "2H", "quadrupole_coupling_size_MHz": 0.185, "highest_NQR_line_MHz": 0.141}, "H15": {"Vzz_1e21_V_per_m2": 2.7, "asymmetry": 0.03, "isotope": "2H", "quadrupole_coupling_size_MHz": 0.187, "highest_NQR_line_MHz": 0.142}, "H16": {"Vzz_1e21_V_per_m2": 2.71, "asymmetry": 0.05, "isotope": "2H", "quadrupole_coupling_size_MHz": 0.187, "highest_NQR_line_MHz": 0.143}, "H17": {"Vzz_1e21_V_per_m2": 2.71, "asymmetry": 0.02, "isotope": "2H", "quadrupole_coupling_size_MHz": 0.187, "highest_NQR_line_MHz": 0.142}, "H18": {"Vzz_1e21_V_per_m2": 2.82, "asymmetry": 0.02, "isotope": "2H", "quadrupole_coupling_size_MHz": 0.195, "highest_NQR_line_MHz": 0.147}, "H19": {"Vzz_1e21_V_per_m2": 2.7, "asymmetry": 0.03, "isotope": "2H", "quadrupole_coupling_size_MHz": 0.187, "highest_NQR_line_MHz": 0.141}, "H20": {"Vzz_1e21_V_per_m2": 2.74, "asymmetry": 0.03, "isotope": "2H", "quadrupole_coupling_size_MHz": 0.189, "highest_NQR_line_MHz": 0.143}, "H21": {"Vzz_1e21_V_per_m2": 2.64, "asymmetry": 0.07, "isotope": "2H", "quadrupole_coupling_size_MHz": 0.183, "highest_NQR_line_MHz": 0.14}, "H22": {"Vzz_1e21_V_per_m2": 2.8, "asymmetry": 0.02, "isotope": "2H", "quadrupole_coupling_size_MHz": 0.194, "highest_NQR_line_MHz": 0.146}, "H23": {"Vzz_1e21_V_per_m2": 2.8, "asymmetry": 0.02, "isotope": "2H", "quadrupole_coupling_size_MHz": 0.194, "highest_NQR_line_MHz": 0.147}, "H24": {"Vzz_1e21_V_per_m2": 3.15, "asymmetry": 0.2, "isotope": "2H", "quadrupole_coupling_size_MHz": 0.217, "highest_NQR_line_MHz": 0.174}, "H25": {"Vzz_1e21_V_per_m2": 2.71, "asymmetry": 0.02, "isotope": "2H", "quadrupole_coupling_size_MHz": 0.188, "highest_NQR_line_MHz": 0.142}, "H26": {"Vzz_1e21_V_per_m2": 2.63, "asymmetry": 0.06, "isotope": "2H", "quadrupole_coupling_size_MHz": 0.182, "highest_NQR_line_MHz": 0.139}, "H27": {"Vzz_1e21_V_per_m2": 2.58, "asymmetry": 0.03, "isotope": "2H", "quadrupole_coupling_size_MHz": 0.179, "highest_NQR_line_MHz": 0.135}, "H28": {"Vzz_1e21_V_per_m2": 2.71, "asymmetry": 0.02, "isotope": "2H", "quadrupole_coupling_size_MHz": 0.188, "highest_NQR_line_MHz": 0.142}, "H29": {"Vzz_1e21_V_per_m2": 2.8, "asymmetry": 0.02, "isotope": "2H", "quadrupole_coupling_size_MHz": 0.194, "highest_NQR_line_MHz": 0.146}, "H30": {"Vzz_1e21_V_per_m2": 2.58, "asymmetry": 0.03, "isotope": "2H", "quadrupole_coupling_size_MHz": 0.178, "highest_NQR_line_MHz": 0.135}, "H31": {"Vzz_1e21_V_per_m2": 2.76, "asymmetry": 0.02, "isotope": "2H", "quadrupole_coupling_size_MHz": 0.191, "highest_NQR_line_MHz": 0.144}, "H32": {"Vzz_1e21_V_per_m2": 2.81, "asymmetry": 0.02, "isotope": "2H", "quadrupole_coupling_size_MHz": 0.194, "highest_NQR_line_MHz": 0.147}, "H33": {"Vzz_1e21_V_per_m2": 2.71, "asymmetry": 0.03, "isotope": "2H", "quadrupole_coupling_size_MHz": 0.187, "highest_NQR_line_MHz": 0.142}, "H34": {"Vzz_1e21_V_per_m2": 2.72, "asymmetry": 0.02, "isotope": "2H", "quadrupole_coupling_size_MHz": 0.188, "highest_NQR_line_MHz": 0.142}, "H35": {"Vzz_1e21_V_per_m2": 2.82, "asymmetry": 0.02, "isotope": "2H", "quadrupole_coupling_size_MHz": 0.195, "highest_NQR_line_MHz": 0.147}, "H36": {"Vzz_1e21_V_per_m2": 2.74, "asymmetry": 0.03, "isotope": "2H", "quadrupole_coupling_size_MHz": 0.189, "highest_NQR_line_MHz": 0.144}, "H37": {"Vzz_1e21_V_per_m2": 2.71, "asymmetry": 0.04, "isotope": "2H", "quadrupole_coupling_size_MHz": 0.187, "highest_NQR_line_MHz": 0.142}, "H38": {"Vzz_1e21_V_per_m2": 2.71, "asymmetry": 0.04, "isotope": "2H", "quadrupole_coupling_size_MHz": 0.188, "highest_NQR_line_MHz": 0.143}, "H39": {"Vzz_1e21_V_per_m2": 2.7, "asymmetry": 0.04, "isotope": "2H", "quadrupole_coupling_size_MHz": 0.187, "highest_NQR_line_MHz": 0.142}, "H40": {"Vzz_1e21_V_per_m2": 2.71, "asymmetry": 0.03, "isotope": "2H", "quadrupole_coupling_size_MHz": 0.188, "highest_NQR_line_MHz": 0.142}, "H41": {"Vzz_1e21_V_per_m2": 2.74, "asymmetry": 0.02, "isotope": "2H", "quadrupole_coupling_size_MHz": 0.189, "highest_NQR_line_MHz": 0.143}, "H42": {"Vzz_1e21_V_per_m2": 2.71, "asymmetry": 0.02, "isotope": "2H", "quadrupole_coupling_size_MHz": 0.187, "highest_NQR_line_MHz": 0.142}, "H43": {"Vzz_1e21_V_per_m2": 2.72, "asymmetry": 0.02, "isotope": "2H", "quadrupole_coupling_size_MHz": 0.188, "highest_NQR_line_MHz": 0.142}, "H44": {"Vzz_1e21_V_per_m2": 2.71, "asymmetry": 0.03, "isotope": "2H", "quadrupole_coupling_size_MHz": 0.187, "highest_NQR_line_MHz": 0.142}, "H45": {"Vzz_1e21_V_per_m2": 2.75, "asymmetry": 0.03, "isotope": "2H", "quadrupole_coupling_size_MHz": 0.19, "highest_NQR_line_MHz": 0.144}, "O1": {"Vzz_1e21_V_per_m2": -14.5, "asymmetry": 0.39, "isotope": "17O", "quadrupole_coupling_size_MHz": 9.0, "highest_NQR_line_MHz": 2.63}, "O2": {"Vzz_1e21_V_per_m2": -14.2, "asymmetry": 0.44, "isotope": "17O", "quadrupole_coupling_size_MHz": 8.77, "highest_NQR_line_MHz": 2.54}, "O3": {"Vzz_1e21_V_per_m2": -14.2, "asymmetry": 0.43, "isotope": "17O", "quadrupole_coupling_size_MHz": 8.78, "highest_NQR_line_MHz": 2.55}, "N1": {"Vzz_1e21_V_per_m2": -7.16, "asymmetry": 0.31, "Vzz_axis": "at 89° to the line to its nearest atom, an H", "isotope": "14N", "quadrupole_coupling_size_MHz": 3.54, "highest_NQR_line_MHz": 2.93}, "N2": {"Vzz_1e21_V_per_m2": -6.76, "asymmetry": 0.33, "Vzz_axis": "at 89° to the line to its nearest atom, an H", "isotope": "14N", "quadrupole_coupling_size_MHz": 3.34, "highest_NQR_line_MHz": 2.78}, "N3": {"Vzz_1e21_V_per_m2": -7.05, "asymmetry": 0.34, "Vzz_axis": "at 88° to the line to its nearest atom, an H", "isotope": "14N", "quadrupole_coupling_size_MHz": 3.49, "highest_NQR_line_MHz": 2.91}}}, "ground_state": {"method": "r²SCAN+rVV10", "program": "dft", "energy_above_hull_meV_per_atom": 63, "magnetic_order": "none"}, "notes_on_the_results": {"notes": ["By Löwdin's projections, N1's p orbital along the axis of Vzz holds 1.61 electrons, and the two across it 1.24 each on average; N2's p orbital along the axis of Vzz holds 1.60 electrons, and the two across it 1.24 each on average; N3's p orbital along the axis of Vzz holds 1.60 electrons, and the two across it 1.24 each on average. These counts move charge from anions to cations, so they compare only between sites with like neighbours, and to about 0.03 electron. In our tests such counts followed large changes of a gradient, but not always those of about 10%.", "Where the asymmetry is near 1, Vzz's sign and axis say little.", "The remaining notes are on the crystal's structure and ground state.", "The crystal's relaxation moved far from the starting structure.", "Its volume ends 6% smaller than in the measured structure from which it began. The calculation leaves out thermal and zero-point expansion."]}, "run_times": {"this_property": ["r²SCAN+rVV10 single point with electric field gradients (74 atoms, 96 k-points): 42 s on 16 vCPUs (AMD EPYC).", "r²SCAN+rVV10 single point (74 atoms, 96 k-points): 71 s on 16 vCPUs (AMD EPYC).", "Together these used 30 vCPU-minutes."]}}